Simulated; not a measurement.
{"formula": "TlCu4S3", "space_group": "P4/mmm", "property": "surface energy and work function", "of": {"face": "(1 0 1)", "termination": "half a plane of Tl, with Cu at 0.56 Å beneath it as cut"}, "method": {"name": "r²SCAN on a slab", "program": "dft", "known_error": "In our r²SCAN tests, work functions were 0.2 eV too low on average and up to 0.7 (37 faces of 16 crystals), and five elements' mean surface energies within 21% of measurement; compounds' are untested."}, "notes": ["The surface stress is rough: in our test on one face of a metal, it went from 0.8 to 1.9 N/m with the mesh and the thickness.", "The cut leaves half of one plane on each side, and a face that ends in a whole plane can have very different values.", "The cut breaks 12.7 Cu–Cu (2.73 to 2.97 Å), 10.2 Cu–S (2.29 to 2.43 Å) and 10.2 Tl–S (3.37 Å) bonds per nm², for the two new faces together.", "The slab is bare and stoichiometric. A learned potential (PET-OMat) chose its cut and starting positions, from which r²SCAN relaxed it, with its middle held. A reconstruction may have been missed, and no other thickness was tried.", "The values leave out spin–orbit coupling."], "caution": "Some of these results are doubtful; see the notes after them.", "values": {"surface_energy_J_per_m2": 0.31, "work_function_eV": 4.61, "tensile_surface_stress_averaged_over_directions_N_per_m": 0.0, "outer_atoms_move_out_from_slab_middle_A": {"Tl": -0.07}}, "structure": {"cell": {"a": 3.857, "c": 9.411}, "sites": [["Tl", "1a", 0, 0, 0], ["Cu", "4i", 0, 0.5, 0.3421], ["S", "1b", 0, 0, 0.5], ["S", "2h", 0.5, 0.5, 0.2107]], "relaxed_in": "r²SCAN", "starting_structure": "a calculated one from the Materials Project", "slab": {"atoms": 48, "thickness_A": 10.7, "surface_cell": {"a": 7.71, "b": 10.17, "gamma": 90.0}}}, "ground_state": {"method": "r²SCAN", "program": "dft", "energy_above_hull_meV_per_atom": 6, "magnetic_order": "none"}, "notes_on_the_results": {"notes": ["The atoms of so soft a crystal can stay where the learned potential left them, with forces under the limit, so the outer atoms' moves are unsure."]}, "run_times": {"this_property": ["The learned potential PET-OMat, first guess at the structure, which DFT may not use (8 atoms): 8 s on 4 vCPUs (Intel Xeon).", "The learned potential PET-OMat, screening and relaxations of candidate slabs, 3 runs (at most 112 atoms): from 89 s (1 face) to 9.2 min (13 faces) on 16 vCPUs (AMD EPYC), summing to 12 min.", "r²SCAN relaxation in a fixed cell, 2 runs (32 atoms, cell with vacuum): 62 s (30 k-points, 5 steps) and 1.7 min (49 k-points, 3 steps) on 4 vCPUs.", "r²SCAN relaxation in a fixed cell (48 atoms, 20 k-points, cell with vacuum, 7 steps): 76 s on 16 vCPUs (AMD EPYC).", "r²SCAN single point, 4 runs: from 20 s (16 atoms, 700 k-points) to 3.0 min (32 atoms, 100 k-points, cell with vacuum) on 4 vCPUs, summing to 6.6 min.", "r²SCAN single point, 2 runs: 22 s (16 atoms, 798 k-points) and 58 s (48 atoms, 42 k-points, cell with vacuum) on 16 vCPUs (AMD EPYC).", "Together these used 4.6 vCPU-hours.", "These runs were for 3 cuts of its faces together."]}}